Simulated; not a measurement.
{"formula": "SrPdIn", "space_group": "Pnma", "property": "surface energy and work function", "of": {"face": "(1 0 0)", "termination": "Sr, with In at 0.85 Å beneath it as cut"}, "method": {"name": "r²SCAN on a slab", "program": "dft", "known_error": "In our r²SCAN tests, work functions were 0.2 eV too low on average and up to 0.7 (37 faces of 16 crystals), and five elements' mean surface energies within 21% of measurement; compounds' are untested."}, "notes": ["The surface stress is rough: in our test on one face of a metal, it went from 0.8 to 1.9 N/m with the mesh and the thickness.", "The slab is bare and stoichiometric. A learned potential (PET-OMat) chose its cut and starting positions, from which r²SCAN relaxed it. A reconstruction may have been missed, and no other thickness was tried."], "structure": {"cell": {"a": 7.65, "b": 4.538, "c": 8.61}, "sites": [["Sr", "4c", 0.0334, 0.25, 0.179], ["Pd", "4c", 0.2782, 0.25, 0.877], ["In", "4c", 0.144, 0.25, 0.5626]], "relaxed_in": "r²SCAN", "starting_structure": "a calculated one from the Materials Project", "slab": {"atoms": 24, "thickness_A": 15.3, "surface_cell": {"a": 4.54, "b": 8.61, "gamma": 90.0}}}, "values": {"surface_energy_J_per_m2": 0.88, "work_function_eV": 2.42, "tensile_surface_stress_averaged_over_directions_N_per_m": 1.0, "outer_atoms_move_out_from_slab_middle_A": {"Sr": -0.12}}, "ground_state": {"method": "r²SCAN", "program": "dft", "energy_above_hull_meV_per_atom": 0, "magnetic_order": "none"}, "notes_on_the_results": {"notes": ["The cut breaks 15.4 Sr–In (3.46 to 3.63 Å), 10.2 Sr–Pd (3.33 Å), 5.1 In–In (3.34 Å), 5.1 Pd–In (2.85 Å) and 5.1 Sr–Sr (3.86 Å) bonds per nm², for the two new faces together."]}, "run_times": {"this_property": ["The learned potential PET-OMat, first guess at the structure, which DFT may not use (12 atoms): 10 s on 4 vCPUs (AMD EPYC).", "The learned potential PET-OMat, screening and relaxations of candidate slabs, 3 runs (at most 112 atoms): from 51 s (1 face) to 3.9 min (13 faces) on 16 vCPUs (AMD EPYC), summing to 5.8 min.", "r²SCAN relaxation in a fixed cell, 4 runs (24 atoms, cell with vacuum): from 35 s (40 k-points, 5 steps) to 44 s (40 k-points, 4 steps) on 16 vCPUs (AMD EPYC), summing to 2.7 min.", "r²SCAN single point, 7 runs: from 20 s (12 atoms, 756 k-points) to 57 s (24 atoms, 96 k-points, cell with vacuum) on 16 vCPUs (AMD EPYC), summing to 4.0 min.", "Together these used 3.3 vCPU-hours.", "These runs were for 4 cuts of its faces together."]}}